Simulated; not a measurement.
{"formula": "Cs2KPuO5", "space_group": "Immm", "property": "Bader charges", "method": {"name": "r²SCAN+U (U = 1 eV on Pu), with Bader's analysis of the density", "program": "our DFT code", "known_error": "In our tests on over 100 crystals, our DFT code's and VASP's mean charges of an element differed by 0.01 e in the median, and by about 0.3 e at most, in perchlorates, where our DFT code's match a calculation with all the electrons."}, "notes": ["Sites are numbered by element in the order of the structure's list, and are given only where an element's atoms differ by 0.05 e or more.", "A Bader charge is not an oxidation state: in a salt it's usually smaller, and in an alloy it also counts how the atoms share the space.", "Our own script averages the atoms' charges, and gives any maximum of the density on a bond between two like atoms of a non-metal or metalloid to those atoms.", "The values leave out spin–orbit coupling.", "The remaining notes are on the crystal's structure and ground state.", "With spin–orbit coupling a gap in r²SCAN+U is usually too narrow, so it needn't be nearer the real one than the gap without.", "r²SCAN+U can choose the wrong magnetic order, or give one to a crystal that really has none."], "caution": "The crystal's structure or ground state is in some doubt; see the notes after the results.", "values": {"mean_charges_e": {"Cs": 0.85, "K": 0.89, "Pu": 2.72, "O": -1.06}, "charges_of_unlike_sites_e": {"O1": -1.13, "O2": -1.04}, "mean_basin_volumes_Å3": {"Cs": 34.1, "K": 21.9, "Pu": 12.9, "O": 16.4}}, "structure": {"cell": {"a": 4.331, "b": 6.287, "c": 13.75}, "sites": [["Cs", "4i", 0, 0, 0.2768], ["K", "2b", 0, 0.5, 0.5], ["Pu", "2d", 0.5, 0, 0.5], ["O", "2c", 0.5, 0.5, 0], ["O", "8l", 0, 0.2833, 0.0998]], "relaxed_in": "r²SCAN+U (U = 1 eV on Pu)", "starting_structure": "a calculated one from the Alexandria database"}, "ground_state": {"method": "r²SCAN+U", "program": "our DFT code", "energy_above_hull_meV_per_atom": 22, "magnetic_order": "antiferromagnetic"}, "notes_on_the_results": {"notes": ["The remaining notes are on the crystal's structure and ground state.", "The ground state's moments on plutonium are the spins alone, without the orbital moments that spin–orbit coupling brings. The real moments on plutonium, and their order, may be quite different, or they may vanish."]}, "run_times": {"this_property": ["Our DFT code, r²SCAN+U single point with Bader charges (18 atoms, 120 k-points, spin-polarised): 33 s on 16 vCPUs (Intel Xeon)."]}}